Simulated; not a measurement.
{"formula": "Sc6Co5Ni", "space_group": "Cmmm", "property": "orbital make-up of the electronic states", "method": {"name": "r²SCAN, with Löwdin's projections of the states", "program": "our DFT code", "known_error": "In our tests on 61 crystals, our DFT code and VASP agreed within 0.05 eV on a centre and 1 point on a share nine times in ten, but another choice of orbitals often changes a share by 10 to 60% of itself, and typically moves a centre by 0.1 eV, or by 0.3 for an early metal's d and 0.7 for a metal's p."}, "notes": ["Our DFT code projects the states on free atoms' orbitals, made orthogonal by Löwdin's method, and our own script averages over energy, so counts and shares are approximate.", "A shell's centre is the mean energy of the middle 80% of its filled states, over all its element's atoms, and its marks are the means around their 10% and 90% points. Its count includes its share of the bonds, so a formally empty shell has one too.", "Energies are from the Fermi level, and states are counted down to −12 eV, or −17 for Sc 3d. A shell may have gaps between its marks, so its centre is a mean and needn't be a level. Weight in a distant band can pull a mark far out, and the centre too.", "Densities of states are of both spins, and are converged to about 5%, except beside narrow peaks and in dips. Those at the Fermi level are averaged over about 0.1 eV, so beside a steep edge they take in its tail.", "The rest of the states lies in shells that aren't named, such as most elements' outer s, or in no orbital, as between the atoms. Most metals' empty p shells aren't projected on, so their neighbours' counts and shares take in part of that weight.", "The d shell of Sc is wide enough to take in part of the neighbours' states, so its weight in the filled states and at the Fermi level can be too high.", "The remaining notes are on the crystal's structure and ground state.", "r²SCAN can give a metal moments that are too large, or that the real one lacks, and can choose the wrong order."], "structure": {"cell": {"a": 4.451, "b": 13.348, "c": 6.29}, "sites": [["Sc", "4k", 0, 0, 0.2465], ["Sc", "8n", 0, 0.3318, 0.2483], ["Co", "2b", 0.5, 0, 0], ["Co", "4i", 0, 0.166, 0], ["Co", "4j", 0, 0.1662, 0.5], ["Ni", "2c", 0.5, 0, 0.5]], "relaxed_in": "r²SCAN", "starting_structure": "a calculated one from the Alexandria database"}, "values": {"filled_shells": {"Sc 3d": {"electrons_per_atom": 2.0, "centre_eV": -1.75, "lower_mark_eV": -3.3, "upper_mark_eV": -0.6}, "Co 3d": {"electrons_per_atom": 7.9, "centre_eV": -1.68, "lower_mark_eV": -2.8, "upper_mark_eV": -0.8}, "Ni 3d": {"electrons_per_atom": 8.8, "centre_eV": -2.16, "lower_mark_eV": -2.9, "upper_mark_eV": -1.3}}, "states_at_the_fermi_level_per_eV_per_atom": 0.35, "mean_states_per_eV_per_atom_in_ranges_from_the_fermi_level": {"−1.5 to 0 eV": 1.42, "−0.3 to 0 eV": 0.38, "0 to 0.3 eV": 0.34, "0 to 1.5 eV": 0.46}, "shares_at_the_fermi_level_percent": {"Sc 3d": 43, "Co 3d": 16, "Ni 3d": 2, "the rest": 38}, "states_at_the_fermi_level_per_eV_per_atom_of_its_element": {"Sc 3d": 0.31, "Co 3d": 0.14, "Ni 3d": 0.11}}, "ground_state": {"method": "r²SCAN", "program": "our DFT code", "energy_above_hull_meV_per_atom": 0, "magnetic_order": "ferromagnetic"}, "notes_on_the_results": {"notes": ["Within 1.5 eV of the Fermi level the density of states, per eV and atom and averaged over about 0.1 eV, is highest (2.31) at the lower end of that range. Within 1.5 eV of the Fermi level it is lowest (0.32) at +0.35 eV."]}, "run_times": {"this_property": ["Our DFT code, r²SCAN single point with density of states (12 atoms, 486 k-points, 2,816-point k-mesh for the density of states, spin-polarised): 2.2 min on 16 vCPUs (AMD EPYC)."]}}